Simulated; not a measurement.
{"formula": "Cu3NbS4", "space_group": "P-43m", "property": "relaxed structure and ground state", "method": {"name": "vdW-DF2", "program": "VASP 6.6.1", "in_general": "The crystal is relaxed with density functional theory in VASP, a plane-wave PAW code, using vdW-DF2, a nonlocal van der Waals functional, with spin. DFT starts from a learned potential's guess (PET-MAD or PET-OMat) where that lies near the starting structure, and from the starting structure too where the guess goes far. A few collinear magnetic orders are tried wherever a moment survives, and the relaxation keeps the starting symmetry unless such an order lowers it. All this is at 0 K, for perfectly ordered crystals, without zero-point energy, spin–orbit coupling or a Hubbard U. VASP gives the energies, forces and stresses, and our own optimiser moves the atoms and the cell, with the stress corrected for the finite cutoff."}, "values": {"volume_Å3_per_atom": 23.1, "density_g_per_cm3": 3.7, "formation_energy_eV_per_atom": -0.688, "band_gap_eV": 1.58, "least_direct_gap_eV": 1.96, "magnetic_order": "none"}, "structure": {"cell": {"a": 5.696}, "sites": [["Cu", "3c", 0, 0.5, 0.5], ["Nb", "1b", 0.5, 0.5, 0.5], ["S", "4e", 0.2602, 0.2602, 0.2602]], "relaxed_in": "vdW-DF2", "starting_structure": "a measured one from the Crystallography Open Database", "before_relaxation": {"space_group": "P-43m", "cell": {"a": 5.5}, "sites": [["Cu", "3c", 0, 0.5, 0.5], ["Nb", "1b", 0.5, 0.5, 0.5], ["S", "4e", 0.2574, 0.2574, 0.2574]]}}, "measured": ["Measured at 294 K: a = 5.500 Å (Kars et al., Acta Crystallographica E, 2005; COD 2206580). The relaxed volume is 11.1% larger. In the measured cell, the relaxed fractional coordinates put every atom within 0.03 Å of its measured place."], "notes_on_the_results": {"notes": ["Relaxed Cu₃NbS₄: space group P-43m, 8 atoms in the primitive cell, 23.10 Å³ per atom, 3.70 g/cm³", "Neighbours: Cu has 4 S at 2.43 Å and 2 Nb at 2.85 Å [CuS₄ tetrahedron, angles 105 to 112°]. Nb has 4 S at 2.37 Å and 6 Cu at 2.85 Å [NbS₄ tetrahedron]. S has 1 Nb at 2.37 Å and 3 Cu at 2.43 Å.", "Formation energy: −0.688 eV per atom, from fcc Cu (space group Fm-3m), bcc Nb (space group Im-3m) and orthorhombic S₈ (space group Fddd).", "Magnetism: no moments survive from a start with parallel spins.", "Band gap (vdW-DF2): 1.58 eV, indirect, from R to X. The least direct gap is 1.96 eV, at a point near k = (0.5, 0.5, 0.3). Here k is in the reciprocal axes of the conventional cell."]}, "run_times": {"this_calculation": ["VASP, vdW-DF2 single point, 2 runs (8 atoms): 28 s (108 k-points) and 61 s (32 k-points, spin-polarised, light settings) on 16 vCPUs (AMD EPYC).", "The learned potential PET-OMat, finite-difference Hessian to precondition DFT's relaxation (8 atoms): 9 s on 4 vCPUs (AMD EPYC).", "VASP, vdW-DF2 relaxation (8 atoms, 32 k-points, 3 steps): 84 s on 16 vCPUs (AMD EPYC).", "VASP, vdW-DF2 single point with band energies (8 atoms, 54 k-points, bands at 59 k-points): 1.7 min on 16 vCPUs (AMD EPYC).", "Together these used 74 vCPU-minutes."]}}